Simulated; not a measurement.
{"formula": "MnP4O12", "space_group": "P2_1", "property": "refractive index and optical absorption", "method": {"name": "r²SCAN+U by independent particles, moved to HSE06's gap, without excitons, local fields, phonons or spin–orbit coupling", "program": "dft", "known_error": "We have no test on magnets, and in our tests on 54 other crystals with direct gaps over 1.2 eV, it missed the refractive index measured below the gap by 3% on average."}, "notes": ["In a magnet one shift for all transitions is crude, and those within an ion's own shell, which colour many such crystals, are missing.", "The onsets share the error of HSE06's gap. In our tests on 44 magnetic insulators of 3d metals, HSE06 missed the measured gap, mostly an edge of absorption, by 0.7 eV on average, and was usually too wide.", "Coordinates of k are in the reciprocal axes of the conventional cell.", "The remaining notes are on the crystal's structure and ground state.", "In our tests on oxides, the gap in r²SCAN with a U missed measured ones by 0.5 eV on average, and was about as often too wide as too narrow.", "r²SCAN+U can choose the wrong magnetic order, or give one to a crystal that really has none."], "caution": "The crystal's structure or ground state is in some doubt; see the notes after the results.", "structure": {"cell": {"a": 5.018, "b": 13.242, "c": 7.259, "beta": 101.63}, "sites": [["Mn", "2a", 0.009, -0.0001, 0.0139], ["P", "2a", 0.2758, 0.5943, 0.3624], ["P", "2a", 0.3854, 0.9449, 0.4103], ["P", "2a", 0.4686, 0.3633, 0.9303], ["P", "2a", 0.4816, 0.136, 0.949], ["O", "2a", 0.1228, 0.5086, 0.2431], ["O", "2a", 0.1336, 0.9829, 0.273], ["O", "2a", 0.1365, 0.688, 0.3862], ["O", "2a", 0.1968, 0.3781, 0.9835], ["O", "2a", 0.2139, 0.1212, 1.0091], ["O", "2a", 0.2827, 0.5785, 0.9344], ["O", "2a", 0.3037, 0.9272, 0.9624], ["O", "2a", 0.3531, 0.8945, 0.5813], ["O", "2a", 0.4192, 0.5429, 0.5536], ["O", "2a", 0.4423, 0.7511, 0.0211], ["O", "2a", 0.4464, 0.3756, 0.7135], ["O", "2a", 0.4586, 0.1149, 0.7354]], "relaxed_in": "r²SCAN+U (U = 1.7 eV on Mn)", "starting_structure": "a calculated one from the Alexandria database"}, "values": {"refractive_index_at_long_wavelengths": 1.71, "electronic_permittivity": 2.94, "refractive_index_at_589_nm": 1.77, "refractive_index_at_589_nm_by_polarisation": {"along b": 1.71, "at 26° from a": 1.73, "at 38° from c": 1.87}, "birefringence_at_long_wavelengths": 0.107, "birefringence_at_589_nm": 0.154, "abbe_number": null, "onset_of_direct_absorption_at_1_per_μm_eV": 3.13, "onset_above_band_gap_eV": 0.45, "onset_of_direct_absorption_at_10_per_μm_eV": 3.41, "direct_absorption_at_589_nm_per_μm": 0, "efficiency_of_an_ideal_solar_cell_0.5_μm_thick_by_direct_absorption_percent": 4.5}, "ground_state": {"method": "r²SCAN+U", "program": "dft", "energy_above_hull_meV_per_atom": 41, "magnetic_order": "ferromagnetic", "kind_of_order_is_decided_in_this_method": false}, "notes_on_the_results": {"notes": ["Every transition is moved up by 1.18 eV, which makes the least direct gap 2.69 eV, as in HSE06. That is also its band gap.", "The transition across r²SCAN+U's least direct gap, at the zone-boundary point k = (0.5, 0, 0), is forbidden or nearly so: its Kane energy 2|p|²/m is under 0.01 eV. No transition at that point up to 3.0 eV higher has a mean Kane energy of 1 eV.", "Direct absorption that is under 1 per μm, but can still matter in a thick piece, begins at the least direct gap of 2.69 eV.", "Some polarisation reaches 1 per μm at 2.97 eV, and at 3.23 eV all of them do, a spread of 0.27 eV. The first polarisation lies along c and the last along b, 90° apart. In between, the strongest absorption falls back to 0.97 per μm, at 3.08 eV.", "Up to 10 eV, the mean ε₂, smoothed, has peaks of 1.5 at 3.5 eV, 2.0 at 4.5 eV and 2.0 at 5.4 eV.", "The mean index rises by 0.0607 from 656 to 486 nm, for an Abbe number of 12.8, which doesn't count, since the crystal absorbs at or near those wavelengths.", "Sunlight (AM1.5G) offers 4.1 mA/cm² above the band gap of 2.69 eV, of which a film 500 nm thick on a mirror, with no reflection at its front, absorbs 2.1. With only the radiative loss of a perfect absorber with that gap, a film's efficiency would be 4.5%.", "The remaining notes are on the crystal's structure and ground state.", "Another structure of this formula, one from the Materials Project in space group Pbcn, lies 9 meV per atom below the crystal.", "The magnetic order is undecided, since the lowest states are too close to rank with confidence."]}, "run_times": {"this_property": ["HSE06 single point with band energies (34 atoms, 18 k-points, bands at 6 k-points, spin-polarised): 2.0 min on 16 vCPUs (AMD EPYC).", "r²SCAN+U single point with independent-particle optics, 2 runs (34 atoms, 80 k-points, spin-polarised): 1.8 min (1 k-point for the optics, 59 empty bands) and 32 min (111 empty bands) on 16 vCPUs (AMD EPYC).", "Together these used 9.6 vCPU-hours."]}}